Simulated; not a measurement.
{"formula": "KAuSe", "space_group": "Cmcm", "property": "self-trapping of a carrier as a small polaron", "of": {"carrier": "hole"}, "method": {"name": "r²SCAN+rVV10 supercell at one k-point, searched from several distortions in PBEsol, with the carrier's self-interaction avoided by taking its energy from an orbital of the distorted, neutral cell and its forces from a run with a twentieth of it", "program": "VASP 6.6.1, with our DFT code for the permittivities", "known_error": "In 34 cases in oxides and halides, of which only three were free holes, it agreed with measurement on whether a carrier traps itself."}, "notes": ["A starting distortion around a single atom was calculated for Se and Au, and for no other element.", "The values leave out spin–orbit coupling.", "The remaining notes are on the crystal's structure and ground state.", "The gap in r²SCAN+rVV10 is typically 20 to 30% too narrow, by our tests.", "With spin–orbit coupling a gap in r²SCAN+rVV10 is usually too narrow, so it needn't be nearer the real one than the gap without."], "structure": {"cell": {"a": 6.413, "b": 8.099, "c": 6.593}, "sites": [["K", "4c", 0, 0.3641, 0.25], ["Au", "4a", 0, 0, 0], ["Se", "4c", 0, 0.7785, 0.25]], "relaxed_in": "r²SCAN+rVV10", "starting_structure": "a measured one from the Crystallography Open Database"}, "values": {"trapping_energy_eV": 0.0}, "ground_state": {"method": "r²SCAN+rVV10", "program": "our DFT code", "energy_above_hull_meV_per_atom": 0, "magnetic_order": "none"}, "notes_on_the_results": {"notes": ["The supercell has 48 atoms, and its images lie 12.3 Å apart. In that cell, at one mean-value k-point, away from Γ, VASP relaxed two starting distortions with PBEsol, in which none bound the hole, and then the likeliest of them with r²SCAN+rVV10. In r²SCAN+rVV10, at that k-point, the undistorted cell's highest filled orbital is 57% on Se and 38% on Au, counting only what lies within spheres about the atoms.", "No self-trapped hole was found. From the likeliest starting structure it spread too far to count as localised in both functionals, even when the forces that it exerts on the atoms were artificially increased. So the trapping energy is given as 0. A large polaron, wider than the cell, isn't ruled out."]}, "run_times": {"this_property": ["Our DFT code, r²SCAN single point, 2 runs (6 atoms): 7 s (60 k-points) and 9 s (216 k-points) on 4 vCPUs (AMD EPYC).", "Our DFT code, r²SCAN single point with band energies, 3 runs (6 atoms, 60 k-points): from 7 s (bands at 16 k-points) to 11 s (bands at 76 k-points) on 4 vCPUs (AMD EPYC), summing to 26 s.", "Our DFT code, r²SCAN DFPT Γ-point phonons, permittivity and Born charges with their ground state (6 atoms, 108 k-points, further k-points of its own for the field's response): 31 s on 16 vCPUs (AMD EPYC)."]}}